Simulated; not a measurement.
{"formula": "Ir2AgB2", "space_group": "I4/mmm", "property": "relaxed structure and formation energy", "method": {"name": "r²SCAN", "program": "our DFT code", "known_error": "On alloys and other crystals with few anions or none in our tests, it missed measured formation enthalpies by 0.05 eV per atom and volumes by 1.5% on average. Its competing phases and elements may have used any of our builds. Put on one zero, their energies agreed within 0.13 meV per atom in nine of ten, but about one magnetic run in fifty ended in another state."}, "notes": ["A learned potential took the relaxation's first steps, and DFT finished it. No distortion of lower symmetry was looked for, except any that an order of spins or orbitals brings, so the crystal may be unstable against one.", "The values with spin–orbit coupling rest on a further run, with no atom moved. All the others leave it out. In our tests on six compounds, our DFT code and VASP differed by 0.01 eV per atom on average in the coupling's effect on the formation energy.", "The hull is built from a list of measured and predicted phases of these elements, in the same method. Most of those were relaxed by a learned potential and then loosely by DFT, which in a few left the potential's cell as it was.", "In our tests the cohesive energies of 22 transition metals missed by 0.4 eV per atom on average, and a compound carries its elements' errors in proportion.", "The states at the Fermi level are averaged over about 0.1 eV.", "The formation energy is relative to fcc Ir, fcc Ag and α-rhombohedral B.", "Our list of phases has no other structure of this formula, so none was compared."], "structure": {"cell": {"a": 2.927, "c": 14.096}, "sites": [["Ir", "4e", 0, 0, 0.3581], ["Ag", "2a", 0, 0, 0], ["B", "4d", 0, 0.5, 0.25]], "relaxed_in": "r²SCAN", "before_relaxation": {"source": "a calculated one from the Alexandria database", "space_group": "I4/mmm", "cell": {"a": 2.941, "c": 14.29}, "sites": [["Ir", "4e", 0, 0, 0.3577], ["Ag", "2a", 0, 0, 0], ["B", "4d", 0, 0.5, 0.25]]}}, "values": {"formation_energy_eV_per_atom": -0.106, "energy_above_hull_meV_per_atom": 102, "cohesive_energy_eV_per_atom": 6.01, "band_gap_eV": 0.0, "states_at_fermi_level_per_eV_per_atom": 0.25, "unenhanced_sommerfeld_coefficient_mJ_per_K2_per_mol_of_atoms": 0.58, "density_g_per_cm3": 14.13, "volume_Å3_per_atom": 12.08, "magnetic_order": "none", "formation_energy_with_spin_orbit_eV_per_atom": -0.094, "band_gap_with_spin_orbit_eV": 0.0, "states_at_fermi_level_with_spin_orbit_per_eV_per_atom": 0.25, "dimensions_of_bonding": 3, "is_polar": false, "nearest_neighbours_Å": {"B–B": 2.07, "Ir–B": 2.11, "Ir–Ag": 2.88}, "neighbours": {"Ir": "4 B at 2.11 Å, 4 Ag at 2.88 Å and 4 Ir at 2.93 Å", "Ag": "8 Ir at 2.88 Å and 4 Ag at 2.93 Å [cuboctahedron]", "B": "4 B at 2.07 Å and 4 Ir at 2.11 Å"}, "lowest_mixture_of_other_formulas": [{"formula": "IrB", "space_group": "Cmcm", "share_of_atoms": 0.8, "formation_energy_eV_per_atom": -0.26, "structure_is_by_analogy": true}, {"formula": "Ag", "share_of_atoms": 0.2}], "energy_above_that_mixture_meV_per_atom": 102}, "notes_on_the_results": {"notes": ["No lower state came from starting with parallel spins."]}, "run_times": {"relaxation_and_ground_state": ["The learned potential PET-MAD, first guess at the structure, which DFT may not use (5 atoms): 16 s on 4 vCPUs (AMD EPYC).", "Our DFT code, r²SCAN single point, 5 runs (5 atoms): from 6 s (144 k-points, spin-polarised) to 16 s (576 k-points, spin-polarised, light settings) on 4 vCPUs, summing to 50 s.", "Our DFT code, r²SCAN relaxation, 2 runs (5 atoms): 15 s (675 k-points, 6 steps) and 20 s (1,600 k-points, 5 steps) on 4 vCPUs (Intel Xeon).", "Our DFT code, r²SCAN single point with band energies (5 atoms, 800 k-points, bands at 312 k-points): 14 s on 4 vCPUs (Intel Xeon).", "Our DFT code, r²SCAN single point with density of states (5 atoms, 288 k-points, 2,304-point k-mesh for the density of states): 10 s on 4 vCPUs (Intel Xeon).", "Our DFT code, r²SCAN+SOC single point with density of states (5 atoms, 288 k-points, 2,304-point k-mesh for the density of states): 15 s on 16 vCPUs (Intel Xeon).", "Together these used 12 vCPU-minutes."]}}